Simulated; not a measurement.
{"formula": "Ba2SrCa", "space_group": "F-43m", "property": "magnetic moments under pressure", "method": {"name": "r²SCAN, from cells of slightly less and more volume with the shape and atoms relaxed, at 0 K", "program": "dft", "known_error": "In our tests of r²SCAN on three strongly magnetic metals, the net moment's fall with pressure was within 12% of the measured one in two of them, but three times too small in YFe₂, and in 29 crystals whose d ln m/d ln V was 1 or more, another meta-GGA found no magnetic order in half, and typically differed by a factor of two in the rest."}, "caution": "The crystal's structure or ground state is in some doubt; see the notes after the results.", "values": {"log_moment_slope_with_log_volume": 0.43, "hydrostatic_bulk_modulus_GPa": 11.1}, "structure": {"cell": {"a": 9.641}, "sites": [["Ba", "4a", 0, 0, 0], ["Ba", "4c", 0.25, 0.25, 0.25], ["Sr", "4b", 0.5, 0.5, 0.5], ["Ca", "4d", 0.75, 0.75, 0.75]], "relaxed_in": "r²SCAN", "starting_structure": "a calculated one from the Open Quantum Materials Database"}, "ground_state": {"method": "r²SCAN", "program": "dft", "energy_above_hull_meV_per_atom": 23, "magnetic_order": "antiferromagnetic"}, "notes_on_the_results": {"notes": ["With 2% less and more volume (steps of 0.02 in ln V), and the shape and atoms relaxed, in the same magnetic order, the pressure changes by +0.23 and −0.21 GPa, which is a bulk modulus of 11.1 GPa.", "The integral of the spin density's size, which is 0.52 μB per atom, changes by −0.58% when squeezed and by +1.14% when stretched, so d ln m/d ln V is 0.43.", "The remaining notes are on the crystal's structure and ground state.", "Only some starts reach its moments, and DFT often gives such a metal moments that the real one lacks, so this one's may not be real.", "In its magnetic order, a distortion strains the crystal by up to 0.2% and shifts atoms by up to 0.05 Å, which is averaged out in the structure that is given."]}, "run_times": {"this_property": ["r²SCAN relaxation in a fixed cell, 5 runs (8 atoms, 242 k-points, spin-polarised): from 25 s (1 step) to 78 s (2 steps) on 16 vCPUs, summing to 4.0 min."]}}